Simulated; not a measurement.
{"formula": "Co2Ge3", "space_group": "C2/c", "property": "relaxed structure and formation energy", "method": {"name": "r²SCAN", "program": "dft", "known_error": "On magnetic metals in our tests, it missed measured formation enthalpies by 0.08 eV per atom and volumes by 2% on average. Its competing phases and elements may have used any of our builds. Put on one zero, their energies agreed within 0.13 meV per atom in nine of ten, but about one magnetic run in fifty ended in another state."}, "notes": ["A learned potential took the relaxation's first steps, and DFT finished it. No distortion of lower symmetry was looked for, except any that an order of spins or orbitals brings, so the crystal may be unstable against one.", "The hull is built from a list of measured and predicted phases of these elements, in the same method. Most of those were relaxed by a learned potential and then loosely by DFT, which in a few left the potential's cell as it was.", "In our tests the cohesive energies of 22 transition metals missed by 0.4 eV per atom on average, and a compound carries its elements' errors in proportion.", "The states at the Fermi level are averaged over about 0.1 eV.", "A label such as Ge1 counts that element's sites, in the structure's order.", "The formation energy is relative to ferromagnetic fcc Co (lower in r²SCAN than its usual form) and diamond Ge.", "Our list of phases has no other structure of this formula, so none was compared.", "r²SCAN puts the magnetic metals Cr, Fe and Co too low in energy beside many of their compounds, so one that has been made can seem unstable, most of all where that element is among its competing phases. In our tests, the formation energies of CoSb, Co₂P, Zr₂Co, HfCo₂, FeGe, FeSi and Cr₃Si lay about 0.1 to 0.2 eV per atom above measured ones, but those of Pt's alloys with Cr or Fe (CrPt₃, FePt, FePt₃ and Fe₃Pt) lay about as far below.", "r²SCAN can give a metal moments that are too large, or that the real one lacks, and can choose the wrong order."], "caution": "Some of these results are doubtful; see the notes after them.", "structure": {"cell": {"a": 10.642, "b": 5.028, "c": 6.588, "beta": 123.76}, "sites": [["Co", "8f", 0.0666, 0.2392, 0.4962], ["Ge", "4e", 0, 0.6186, 0.25], ["Ge", "8f", 0.1855, 0.103, 0.2806]], "relaxed_in": "r²SCAN", "before_relaxation": {"source": "a calculated one from the Open Quantum Materials Database", "space_group": "R-3c", "cell": {"a": 5.657, "c": 16.662}, "sites": [["Co", "12c", 0, 0, 0.1701], ["Ge", "18e", 0.3521, 0, 0.25]]}}, "values": {"formation_energy_eV_per_atom": 0.016, "energy_above_hull_meV_per_atom": 99, "cohesive_energy_eV_per_atom": 4.2, "band_gap_eV": 0.0, "states_at_fermi_level_per_eV_per_atom": 0.32, "unenhanced_sommerfeld_coefficient_mJ_per_K2_per_mol_of_atoms": 0.75, "density_g_per_cm3": 7.61, "volume_Å3_per_atom": 14.65, "magnetic_order": "antiferromagnetic", "kind_of_order_is_decided_in_this_method": false, "net_moment_μB_per_formula_unit": 0.0, "dimensions_of_bonding": 3, "is_polar": false, "nearest_neighbours_Å": {"Co–Ge": 2.26}, "neighbours": {"Co": "6 Ge at 2.26 to 2.47 Å and 2 Co at 2.72 and 2.81 Å", "Ge1": "4 Co (2 at 2.26 and 2 at 2.34 Å)", "Ge2": "4 Co (2 at 2.33, 1 at 2.36 and 1 at 2.47 Å) and 1 Ge at 2.83 Å"}, "lowest_mixture_of_other_formulas": [{"formula": "CoGe", "space_group": "Pnma", "share_of_atoms": 0.8, "formation_energy_eV_per_atom": -0.104, "structure_is_by_analogy": true}, {"formula": "Ge", "share_of_atoms": 0.2}], "energy_above_that_mixture_meV_per_atom": 99}, "notes_on_the_results": {"notes": ["The crystal's relaxation began in space group R-3c with 10 atoms in the primitive cell, and didn't keep that symmetry.", "The relaxed crystal is itself among the listed phases, one from Alexandria.", "Against the structure on which the magnetic orders were first compared, the lowest one's relaxation strains the crystal by up to 11.0% and shifts atoms by up to 0.24 Å.", "Relaxed from the crystal's structure, a start with parallel spins ends as low or lower, so the magnetic order is in doubt."]}, "run_times": {"relaxation_and_ground_state": ["The learned potential PET-OMat, first guess at the structure, which DFT may not use (10 atoms): 19 s on 4 vCPUs (Intel Xeon).", "r²SCAN single point, 7 runs: from 10 s (10 atoms, 7×7×7 k-mesh, light settings) to 33 s (20 atoms, 36 k-points, spin-polarised) on 4 vCPUs (AMD EPYC), summing to 2.4 min.", "r²SCAN single point, 18 runs (spin-polarised): from 11 s (10 atoms, 675 k-points) to 50 s (20 atoms, 320 k-points) on 16 vCPUs (AMD EPYC), summing to 8.3 min.", "r²SCAN relaxation, 7 runs (spin-polarised): from 19 s (10 atoms, 320 k-points, 6 steps) to 1.7 min (20 atoms, 140 k-points, 11 steps) on 16 vCPUs (AMD EPYC), summing to 6.3 min.", "r²SCAN single point (10 atoms, 7×7×7 k-mesh, spin-polarised, light settings): 19 s on 16 vCPUs (AMD EPYC).", "r²SCAN single point (10 atoms, 7×7×7 k-mesh, spin-polarised, light settings): 3.4 min on 4 vCPUs (AMD EPYC).", "r²SCAN single point with band energies (20 atoms, 320 k-points, bands at 243 k-points, spin-polarised): 1.7 min on 16 vCPUs (AMD EPYC).", "Together these used 4.8 vCPU-hours."]}}